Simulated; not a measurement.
{"formula": "Ba2InAl4Ge3", "space_group": "P-4m2", "property": "relaxed structure and formation energy", "method": {"name": "r²SCAN", "program": "dft", "known_error": "On alloys and other crystals with few anions or none in our tests, it missed measured formation enthalpies by 0.05 eV per atom and volumes by 1.5% on average. Its competing phases and elements may have used any of our builds. Put on one zero, their energies agreed within 0.13 meV per atom in nine of ten, but about one magnetic run in fifty ended in another state."}, "notes": ["A learned potential took the relaxation's first steps, and DFT finished it. No distortion of lower symmetry was looked for, except any that an order of spins or orbitals brings, so the crystal may be unstable against one.", "The hull is built from a list of measured and predicted phases of these elements, in the same method. Most of those were relaxed by a learned potential and then loosely by DFT, which in a few left the potential's cell as it was.", "The states at the Fermi level are averaged over about 0.1 eV.", "A label such as Al1 counts that element's sites, in the structure's order.", "Our list of phases has no other structure of this formula, so none was compared."], "values": {"formation_energy_eV_per_atom": -0.341, "energy_above_hull_meV_per_atom": 130, "cohesive_energy_eV_per_atom": 3.59, "band_gap_eV": 0.0, "states_at_fermi_level_per_eV_per_atom": 0.34, "unenhanced_sommerfeld_coefficient_mJ_per_K2_per_mol_of_atoms": 0.81, "density_g_per_cm3": 4.95, "volume_Å3_per_atom": 24.01, "magnetic_order": "none", "dimensions_of_bonding": 3, "is_polar": false, "nearest_neighbours_Å": {"Al–Ge": 2.63, "In–Al": 2.75, "Ba–In": 3.52}, "neighbours": {"Ba": "2 In at 3.52 Å, 7 Ge (2 at 3.52, 4 at 3.68 and 1 at 3.80 Å) and 8 Al (4 at 3.54 and 4 at 3.63 Å)", "In": "4 Al at 2.75 Å, 4 Ge at 3.41 Å and 4 Ba at 3.52 Å", "Al1 and Al2": "4 Ge at 2.70 Å, 4 Al at 3.41 Å and 4 Ba at 3.54 Å", "Al3": "3 Ge (1 at 2.63 and 2 at 2.75 Å), 2 In at 2.75 Å and 4 Ba at 3.63 Å", "Ge1": "4 Al at 2.75 Å, 4 In at 3.41 Å and 4 Ba at 3.52 Å", "Ge2": "5 Al (1 at 2.63 and 4 at 2.70 Å) and 5 Ba (4 at 3.68 and 1 at 3.80 Å)"}, "lowest_mixture_of_other_formulas": [{"formula": "BaAl2Ge2", "space_group": "Pnma", "share_of_atoms": 0.75, "formation_energy_eV_per_atom": -0.495, "structure_is_from": "the Materials Project"}, {"formula": "BaAl4", "space_group": "I4/mmm", "share_of_atoms": 0.125, "formation_energy_eV_per_atom": -0.28, "structure_is_from": "the Materials Project"}, {"formula": "BaIn4", "space_group": "I4/mmm", "share_of_atoms": 0.125, "formation_energy_eV_per_atom": -0.513, "structure_is_from": "the Materials Project"}], "energy_above_that_mixture_meV_per_atom": 130}, "structure": {"cell": {"a": 4.823, "c": 10.325}, "sites": [["Ba", "2g", 0, 0.5, 0.2484], ["In", "1a", 0, 0, 0], ["Al", "1c", 0.5, 0.5, 0.5], ["Al", "1d", 0, 0, 0.5], ["Al", "2g", 0, 0.5, 0.8716], ["Ge", "1b", 0.5, 0.5, 0], ["Ge", "2g", 0, 0.5, 0.6169]], "relaxed_in": "r²SCAN", "before_relaxation": {"source": "a calculated one from the Alexandria database", "space_group": "P-4m2", "cell": {"a": 4.865, "c": 10.347}, "sites": [["Ba", "2g", 0, 0.5, 0.2512], ["In", "1a", 0, 0, 0], ["Al", "1c", 0.5, 0.5, 0.5], ["Al", "1d", 0, 0, 0.5], ["Al", "2g", 0, 0.5, 0.8699], ["Ge", "1b", 0.5, 0.5, 0], ["Ge", "2g", 0, 0.5, 0.6144]]}}, "notes_on_the_results": {"notes": ["The formation energy is relative to bcc Ba, tetragonal In, fcc Al and diamond Ge.", "No lower state came from starting with parallel or opposed spins."]}, "run_times": {"relaxation_and_ground_state": ["The learned potential PET-MAD, first guess at the structure, which DFT may not use (10 atoms): 13 s on 4 vCPUs (Intel Xeon).", "r²SCAN single point, 8 runs: from 9 s (10 atoms, 128 k-points, light settings) to 30 s (20 atoms, 64 k-points, spin-polarised, light settings) on 4 vCPUs, summing to 2.0 min.", "r²SCAN single point (20 atoms, 75 k-points, spin-polarised, light settings): 8 s on 16 vCPUs (AMD EPYC).", "r²SCAN relaxation (10 atoms, 192 k-points, 5 steps): 9 s on 16 vCPUs (AMD EPYC).", "r²SCAN single point with band energies (10 atoms, 192 k-points, bands at 121 k-points): 10 s on 16 vCPUs (AMD EPYC).", "Together these used 16 vCPU-minutes."]}}